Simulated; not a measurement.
{"formula": "GaAs", "space_group": "F-43m", "property": "point defect", "of": {"defect": "C on Ga's site"}, "method": {"name": "HSE06 supercell at one k-point, with the atoms relaxed from where r²SCAN left them after a search in PBEsol, and corrected for its size, with r²SCAN's changes of energy in a larger supercell of 128 atoms", "program": "VASP 6.6.1, with our DFT code for the band gap and the permittivities, our DFT code for the step to the valence-band top, and pydefect 0.10.1 for the correction", "known_error": "This sort of defect wasn't checked systematically, but donors' levels deeper than 0.1 eV were 0.3 eV from measured ones on average, and anion vacancies' 0.5 eV; those tests had no larger supercell and no relaxation in the hybrid. This method failed a later check on impurities of many sorts, though it would have passed without the cases in Ge. It missed 11 of 52 measured levels, and we allowed at most a fifth. With each missed one put at a band edge, it was off by 17% of the gap on average, and a guess of mid-gap by 24%. That leaves out 54 more, which it hadn't settled or hadn't been run for. Of the 33 in hosts other than Ge it missed 2, and was off by 9%, against that guess's 24%. Any check of this hybrid's levels against measurement, here or in the notes, used r²SCAN's step from the supercell's highest filled level to the valence-band top. None was repeated with the hybrid's own step, which is used here. That step is calculated in our DFT code, and is taken to be the same in VASP."}, "notes": ["Only the nearest neighbours are listed, so longer bonds may be left out."], "caution": "Some of these results are doubtful; see the notes after them.", "values": {"host_band_gap_eV": 1.35, "stable_charges": [1, 0, -1], "transition_levels": [{"charges": "+1/0", "above_valence_band_eV": 1.02, "below_conduction_band_eV": 0.33}, {"charges": "0/-1", "above_valence_band_eV": 1.34, "below_conduction_band_eV": 0.01}], "capture_of_a_carrier": {"charge_before": 0, "captures": "hole", "zero_phonon_line_eV": 1.02, "relaxation_energy_eV": 0.15, "mean_phonon_energy_meV": 26, "huang_rhys_factor": null, "classical_barrier_to_nonradiative_capture_eV": null, "emission_peak_if_radiative_eV": 0.87, "emission_width_at_300_K_eV": 0.22}}, "measured": ["Measured on GaAs (F-43m): defect level above the valence band 26.5 meV, or 0.0265 eV (for C, acceptor).", "Measured on GaAs (F-43m): defect level above the valence band 0.026 eV (for C, shallow acceptor).", "Measured on GaAs (F-43m): defect level above the valence band 0.027 eV (for C, acceptor).", "Measured on GaAs (F-43m): defect level below the conduction band 5.91 meV, or 0.00591 eV (for C, donor).", "Measured on GaAs (F-43m): defect level below the conduction band 5.913 meV (for C, donor, Ga site, low temperature).", "Measured on GaAs (F-43m): defect level below the conduction band 5.913 meV (for C, donor, Ga site).", "Measured on GaAs (F-43m): defect level below the conduction band 6 meV (for C, donor).", "Measured on GaAs (F-43m): defect level below the conduction band 5.9 meV (for C, donor, Ga site).", "Measured on GaAs (F-43m): defect level below the conduction band 5.91 meV (for C, donor)."], "structure": {"cell": {"a": 5.666}, "sites": [["Ga", "4a", 0, 0, 0], ["As", "4c", 0.25, 0.25, 0.25]], "relaxed_in": "r²SCAN", "starting_structure": "a measured one from the Crystallography Open Database"}, "ground_state": {"method": "r²SCAN", "program": "our DFT code", "energy_above_hull_meV_per_atom": 0, "magnetic_order": "none"}, "notes_on_the_results": {"notes": ["Charges from +1 to −3 were calculated, in a supercell of 54 atoms whose images lie 12.0 Å apart. There, at one mean-value k-point, away from Γ, VASP relaxed 17 defect structures with PBEsol, and then, with r²SCAN, the best at each charge that the defect held. A relaxation stops, often at its first step in the second functional, once it is predicted to gain under 4 meV more in the first or 8 meV in the second, and that gain is counted. One that runs out of steps may have up to 50 meV left. The size correction (after Kumagai and Oba) uses a static permittivity of 13.6.", "VASP then relaxed the perfect cell and five of the defect's structures in HSE06, on the same lattice. The perfect cell's atoms hardly moved. The valence-band top is the perfect cell's highest level, moved by HSE06's own step from its k-point to the true top, and the gap of 1.4 eV is HSE06's by our DFT code. The step from the perfect cell's highest filled level to the valence-band top is 0.21 eV, by two HSE06 runs in our DFT code on r²SCAN's structures: the perfect supercell at its one k-point, and the crystal's own cell on a k-mesh. Having only one k-point shifts that level, usually downwards through the exact exchange, and counting the step from it cancels that error.", "With r²SCAN, VASP also relaxed the states that are stable or nearly so in a larger supercell, of 128 atoms whose images lie 16.0 Å apart, and corrected them likewise. That changed their energies by −0.22 eV at +1, −0.06 eV at 0 and +0.02 eV at −1. HSE06 wasn't run in that cell, and its energies at those charges are given the same changes. A still larger cell might move a level by up to as much again, either way.", "As the Fermi level rises through the gap, the defect's charge goes from +1 to 0, then −1. (+1/0) lies 1.02 eV above the valence-band top and 0.33 eV below the conduction-band bottom. (0/−1) lies 1.34 eV above the valence-band top and 0.01 eV below the conduction-band bottom.", "Counting from the valence-band top, the study from r²SCAN's energies, in the same gap, has (+1/0) at 0.86 eV; (0/−1) at 1.20 eV.", "At a charge of +1, it has 4 As at 2.13 Å, where Ga had 4 As at 2.45 Å. At a charge of 0, with one unpaired electron and 39% of the atoms' spin on one C and one As, it has 4 As at 2.13 to 2.18 Å, where Ga had 4 As at 2.45 Å. At a charge of −1, it has 4 As at 2.14 to 2.22 Å, where Ga had 4 As at 2.45 Å.", "The defect's own relaxation in HSE06 gained 0.00 eV at +1, 0.00 eV at 0, 0.00 eV at −1, 0.01 eV at −2 and 0.01 eV at −3.", "At a charge of 0 the defect can capture a hole from the valence-band top, which frees 1.02 eV. The atoms then move, by 1.7 amu^½ Å in mass-weighted distance, and give 0.15 eV to phonons, so the emission peaks at 0.87 eV. Of that relaxation, 0.02 eV is the correction for the cell's size, mostly for the ions' polarisation beyond it. The motion and its forces are only those within the cell. By the forces that set off that motion, the phonons' mean energy is 26 meV. That makes the band 0.15 eV wide at half its height in the cold, and 0.22 eV at 300 K. The classical barrier to capture and the Huang–Rhys factor are too sensitive to the small forces that were left on the initial structure to be given. Any error in HSE06's gap passes into these energies. Stiff modes rule the phonons' mean energy, so a Huang–Rhys factor made from it would be a lower bound. In our one test, HSE06 put the emission of C in GaN 0.6 eV too low.", "The level (0/−1) lies so near the conduction-band bottom that the charge −1 may not be stable.", "The functionals r²SCAN, HSE06 and DD-RSH-CAM agree that this defect can turn positive (a donor level) or negative (an acceptor level), and that it is stable at a charge of +1, 0 and −1. A level counts here however deep it is, and needn't dope the crystal. Of the levels that can be compared, (+1/0) differs most: r²SCAN, HSE06 and DD-RSH-CAM put it 64%, 76% and 69% of the way up their gaps, and differ by 12% of the gap. These results aren't independent: each hybrid starts from r²SCAN's structures and spins and tries no other charge, and r²SCAN takes HSE06's band edges. In this comparison HSE06's valence-band top rests on its own step from the supercell's k-point, and DD-RSH-CAM's on r²SCAN's, which can by itself part their levels.", "The remaining notes are on the crystal's structure and ground state.", "At its size, the gap in r²SCAN is typically 20 to 40% too narrow, by our tests, and can be under half the real one."]}, "run_times": {"this_property": ["Our DFT code, r²SCAN single point (2 atoms, 6×6×6 k-mesh): 3 s on 4 vCPUs (AMD EPYC).", "Our DFT code, HSE06 single point with band energies (2 atoms, 7×7×7 k-mesh, bands at 1 k-point): 8 s on 16 vCPUs (AMD EPYC).", "Our DFT code, r²SCAN single point with band energies (2 atoms, 7×7×7 k-mesh, bands at 4 k-points): 4 s on 4 vCPUs (AMD EPYC).", "Our DFT code, r²SCAN DFPT Γ-point phonons, permittivity and Born charges with their ground state (2 atoms, 8×8×8 k-mesh, further k-points of its own for the field's response): 16 s on 4 vCPUs (Intel Xeon).", "pydefect, finite-size charge corrections, 31 runs: 1 to 3 s each on 4 vCPUs, summing to 59 s.", "Our DFT code, HSE06 single point of the perfect supercell for the step to the valence-band top (54 atoms, 1 k-point): 38 s on 16 vCPUs (Intel Xeon).", "Our DFT code, HSE06 single point with band edges for the step to the valence-band top (2 atoms, 576 k-points): 17 s on 16 vCPUs (Intel Xeon).", "Its runs, timed or not, include those on the perfect crystal, and the semilocal search for the defect's structures."]}}